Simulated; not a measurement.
{"formula": "BaCaAu2", "space_group": "P4/mmm", "property": "electric field gradients and quadrupole couplings", "method": {"name": "r²SCAN", "program": "dft", "known_error": "These runs use's own PAW data, which differ from the ground state's."}, "notes": ["The gradients are for atoms at rest. Vzz is the tensor's principal value of largest size. A coupling is the size of eQVzz/h, for the isotope's tabulated quadrupole moment Q (Stone, IAEA, INDC(NDS)-0833, 2021).", "Spin–orbit coupling is left out, which can move the gradients at and beside Au. In our tests it moved some heavy elements' by next to nothing, and Bi's in Bi₂Se₃ by over half."], "caution": "Some of these results are doubtful; see the notes after them.", "values": {"sites": {"Ba": {"Vzz_1e21_V_per_m2": -6.42, "asymmetry": 0.0, "isotope": "137Ba", "quadrupole_coupling_size_MHz": 36.6, "highest_NQR_line_MHz": 18.3}, "Ca": {"Vzz_1e21_V_per_m2": 2.62, "asymmetry": 0.0, "isotope": "43Ca", "quadrupole_coupling_size_MHz": 2.58, "highest_NQR_line_MHz": 0.553}, "Au": {"Vzz_1e21_V_per_m2": -4.6, "asymmetry": 0.0, "Vzz_axis": "along c (towards a neighbouring Au)", "isotope": "197Au", "quadrupole_coupling_size_MHz": 60.8, "highest_NQR_line_MHz": 30.4}}}, "structure": {"cell": {"a": 3.824, "c": 7.498}, "sites": [["Ba", "1a", 0, 0, 0], ["Ca", "1b", 0, 0, 0.5], ["Au", "2h", 0.5, 0.5, 0.2934]], "relaxed_in": "r²SCAN", "starting_structure": "a calculated one from the Alexandria database"}, "ground_state": {"method": "r²SCAN", "program": "dft", "energy_above_hull_meV_per_atom": 45, "magnetic_order": "none"}, "notes_on_the_results": {"notes": ["By Löwdin's projections in the DFT code, Au's d orbitals hold 9.72 electrons, and dxy + dx²−y² − (dxz + dyz)/2 − dz² is +0.01, with z along the axis of Vzz. These counts move charge from anions to cations, so they compare only between sites with like neighbours, and to about 0.03 electron. A positive imbalance makes Vzz more positive, but uneven p orbitals, which aren't counted, often outweigh it.", "The gradient at Au is less sure than the known error says. Those of linear gold(I) were 11 to 38% too small, and those of square-planar gold(III) up to 1.9 mm/s off, most of all where the measured one is near zero.", "At Ba and Ca, a coarser mesh of k-points may change the gradient by up to a quarter, or by 0.04 × 10²¹ V/m² where it is small."]}, "run_times": {"this_property": ["r²SCAN single point with electric field gradients (4 atoms, 9,000 k-points): 91 s on 4 vCPUs (Intel Xeon).", "r²SCAN single point with electric field gradients on a coarser k-mesh as a check (4 atoms, 3,584 k-points): 16 s on 4 vCPUs (AMD EPYC).", "r²SCAN single point (4 atoms, 1,960 k-points): 27 s on 4 vCPUs (AMD EPYC).", "Together these used 8.9 vCPU-minutes."]}}